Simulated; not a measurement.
{"formula": "Sc5MnCu4", "space_group": "P4/mmm", "property": "electric field gradients and quadrupole couplings", "method": {"name": "r²SCAN", "program": "dft", "known_error": "In our tests on 74 crystals, none a known magnet or with a U, 83 quadrupole couplings lay typically 10% from the measured ones, but small ones can be far off, and in four salts with nearly degenerate d orbitals Fe's Mössbauer splittings were mostly 1.6 to 3 times too large."}, "notes": ["The gradients are for atoms at rest. Vzz is the tensor's principal value of largest size. A coupling is the size of eQVzz/h, for the isotope's tabulated quadrupole moment Q (Stone, IAEA, INDC(NDS)-0833, 2021). A site's number counts its element's sites in the structure's order.", "The gradients are those of the magnetic state, whose order, uneven filling of the orbitals or slight distortion can give a site a gradient or an asymmetry that the structure's symmetry forbids. Where it makes a site's atoms differ, the largest is given. An NQR line leaves out the hyperfine field of that order, which would split it.", "The remaining notes are on the crystal's structure and ground state.", "r²SCAN can give a metal moments that are too large, or that the real one lacks, and can choose the wrong order."], "caution": "Some of these results are doubtful; see the notes after them.", "values": {"sites": {"Sc1": {"Vzz_1e21_V_per_m2": -0.22, "asymmetry": 0.62, "isotope": "45Sc", "quadrupole_coupling_size_MHz": 1.18, "highest_NQR_line_MHz": 0.242}, "Sc2": {"Vzz_1e21_V_per_m2": -0.51, "asymmetry": 0.26, "isotope": "45Sc", "quadrupole_coupling_size_MHz": 2.69, "highest_NQR_line_MHz": 0.572}, "Sc3": {"Vzz_1e21_V_per_m2": -0.28, "asymmetry": 0.49, "isotope": "45Sc", "quadrupole_coupling_size_MHz": 1.49, "highest_NQR_line_MHz": 0.312}, "Mn": {"Vzz_1e21_V_per_m2": -1.32, "asymmetry": 0.42, "isotope": "55Mn", "quadrupole_coupling_size_MHz": 10.5, "highest_NQR_line_MHz": 3.06}, "Cu1": {"Vzz_1e21_V_per_m2": -0.27, "asymmetry": 0.47, "Vzz_axis": "along c", "isotope": "63Cu", "quadrupole_coupling_size_MHz": 1.46, "highest_NQR_line_MHz": 0.756}, "Cu2": {"Vzz_1e21_V_per_m2": -0.44, "asymmetry": 0.32, "Vzz_axis": "along c", "isotope": "63Cu", "quadrupole_coupling_size_MHz": 2.34, "highest_NQR_line_MHz": 1.19}}}, "structure": {"cell": {"a": 3.232, "c": 16.703}, "sites": [["Sc", "1a", 0, 0, 0], ["Sc", "2g", 0, 0, 0.1944], ["Sc", "2g", 0, 0, 0.3889], ["Mn", "1d", 0.5, 0.5, 0.5], ["Cu", "2h", 0.5, 0.5, 0.0957], ["Cu", "2h", 0.5, 0.5, 0.2934]], "relaxed_in": "r²SCAN", "starting_structure": "a calculated one from the Alexandria database"}, "ground_state": {"method": "r²SCAN", "program": "dft", "energy_above_hull_meV_per_atom": 24, "magnetic_order": "antiferromagnetic"}, "notes_on_the_results": {"notes": ["At Cu1, a coarser mesh of k-points changes the gradient by 24%.", "At Cu2, a coarser mesh of k-points changes the gradient by 9%.", "By Löwdin's projections, Cu1's d orbitals hold 9.68 electrons, and dxy + dx²−y² − (dxz + dyz)/2 − dz² is 0.00, with z along the axis of Vzz; Cu2's d orbitals hold 9.69 electrons, and dxy + dx²−y² − (dxz + dyz)/2 − dz² is 0.00, with z along the axis of Vzz. These counts move charge from anions to cations, so they compare only between sites with like neighbours, and to about 0.03 electron. A positive imbalance makes Vzz more positive, but uneven p orbitals, which aren't counted, often outweigh it.", "At Sc1, Sc2, Sc3 and Mn, a coarser mesh of k-points may change the gradient by up to a quarter, or by 0.04 × 10²¹ V/m² where it is small.", "The remaining notes are on the crystal's structure and ground state.", "In its magnetic order, a distortion strains the crystal by up to 0.7%, which is averaged out in the structure that is given."]}, "run_times": {"this_property": ["r²SCAN single point with electric field gradients, 2 runs (20 atoms, spin-polarised): 53 s (264 k-points) and 81 s (520 k-points) on 16 vCPUs (AMD EPYC).", "r²SCAN single point (20 atoms, 264 k-points, spin-polarised): 88 s on 16 vCPUs (AMD EPYC).", "Together these used 59 vCPU-minutes."]}}